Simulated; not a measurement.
{"formula": "Ti3VN4", "space_group": "Cmmm", "property": "relaxed structure and formation energy", "method": {"name": "r²SCAN", "program": "dft", "known_error": "On magnetic metals in our tests, it missed measured formation enthalpies by 0.08 eV per atom and volumes by 2% on average. Its competing phases and elements may have used any of our builds. Put on one zero, their energies agreed within 0.13 meV per atom in nine of ten, but about one magnetic run in fifty ended in another state."}, "notes": ["A learned potential took the relaxation's first steps, and DFT finished it. No distortion of lower symmetry was looked for, except any that an order of spins or orbitals brings, so the crystal may be unstable against one.", "The hull is built from a list of measured and predicted phases of these elements, in the same method. Most of those were relaxed by a learned potential and then loosely by DFT, which in a few left the potential's cell as it was.", "In our tests the cohesive energies of 22 transition metals missed by 0.4 eV per atom on average, and a compound carries its elements' errors in proportion.", "The states at the Fermi level are averaged over about 0.1 eV.", "A label such as Ti1 counts that element's sites, in the structure's order.", "The formation energy is relative to ω-Ti (lower in r²SCAN than its usual form), bcc V and N₂ molecules.", "Our list of phases has no other structure of this formula, so none was compared.", "r²SCAN can give a metal moments that are too large, or that the real one lacks, and can choose the wrong order."], "structure": {"cell": {"a": 5.97, "b": 8.435, "c": 2.982}, "sites": [["Ti", "2a", 0, 0, 0], ["Ti", "4f", 0.25, 0.25, 0.5], ["V", "2b", 0.5, 0, 0], ["N", "4h", 0.2469, 0, 0.5], ["N", "4i", 0, 0.2493, 0]], "relaxed_in": "r²SCAN", "before_relaxation": {"source": "a calculated one from the Alexandria database", "space_group": "Cmmm", "cell": {"a": 5.963, "b": 8.455, "c": 2.986}, "sites": [["Ti", "2a", 0, 0, 0], ["Ti", "4f", 0.25, 0.25, 0.5], ["V", "2b", 0.5, 0, 0], ["N", "4h", 0.2512, 0, 0.5], ["N", "4i", 0, 0.2504, 0]]}}, "values": {"formation_energy_eV_per_atom": -1.786, "energy_above_hull_meV_per_atom": 10, "cohesive_energy_eV_per_atom": 6.52, "band_gap_eV": 0.0, "states_at_fermi_level_per_eV_per_atom": 0.32, "unenhanced_sommerfeld_coefficient_mJ_per_K2_per_mol_of_atoms": 0.76, "density_g_per_cm3": 5.54, "volume_Å3_per_atom": 9.39, "magnetic_order": "antiferromagnetic", "kind_of_order_is_decided_in_this_method": true, "net_moment_μB_per_formula_unit": 0.0, "dimensions_of_bonding": 3, "is_polar": false, "nearest_neighbours_Å": {"Ti–N": 2.1, "V–N": 2.11}, "neighbours": {"Ti1": "6 N at 2.10 Å, 10 Ti at 2.98 Å and 2 V at 2.99 Å [TiN₆ octahedron]", "Ti2": "6 N at 2.11 Å, 8 Ti (6 at 2.98 and 2 at 2.99 Å) and 4 V at 2.98 Å [TiN₆ octahedron]", "V": "6 N (2 at 2.11 and 4 at 2.12 Å), 2 V at 2.98 Å and 10 Ti (8 at 2.98 and 2 at 2.99 Å) [VN₆ octahedron]", "N1": "4 Ti (2 at 2.10 and 2 at 2.11 Å) and 2 V at 2.12 Å", "N2": "5 Ti (1 at 2.10 and 4 at 2.11 Å) and 1 V at 2.11 Å"}, "lowest_mixture_of_other_formulas": [{"formula": "TiN", "space_group": "Fm-3m", "share_of_atoms": 0.75, "formation_energy_eV_per_atom": -1.943, "structure_is_from": "the Materials Project"}, {"formula": "VN", "space_group": "P-6m2", "share_of_atoms": 0.25, "formation_energy_eV_per_atom": -1.355, "structure_is_from": "the Materials Project"}], "energy_above_that_mixture_meV_per_atom": 10}, "notes_on_the_results": {"notes": ["Through its 6 N, Ti1 shares edges with 10 Ti and 2 V, and corners with 6 V. Through its 6 N, Ti2 shares edges with 8 Ti and 4 V, and corners with 6 Ti (Ti–N–Ti 179 to 180°). Through its 6 N, V shares edges with 10 Ti and 2 V, and corners with 6 Ti."]}, "run_times": {"relaxation_and_ground_state": ["The learned potential PET-OMat, first guess at the structure, which DFT may not use (8 atoms): 8 s on 4 vCPUs (Intel Xeon).", "r²SCAN single point, 6 runs (8 atoms): from 6 s (600 k-points, light settings) to 12 s (768 k-points, spin-polarised, light settings) on 4 vCPUs (AMD EPYC), summing to 56 s.", "r²SCAN single point, 9 runs (spin-polarised): from 7 s (16 atoms, 300 k-points, light settings) to 22 s (32 atoms, 192 k-points, light settings) on 16 vCPUs (AMD EPYC), summing to 1.9 min.", "r²SCAN relaxation, 4 runs (spin-polarised): from 11 s (8 atoms, 540 k-points, 6 steps) to 20 s (16 atoms, 576 k-points, 4 steps) on 16 vCPUs (AMD EPYC), summing to 60 s.", "r²SCAN single point with band energies (16 atoms, 576 k-points, bands at 244 k-points, spin-polarised): 26 s on 16 vCPUs (AMD EPYC).", "Together these used 58 vCPU-minutes."]}}